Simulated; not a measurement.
{"formula": "NiRu3P2", "space_group": "Pmc2_1", "property": "plasma frequency and Fermi velocity", "method": {"name": "r²SCAN", "program": "The DFT code and BoltzTraP2 26.3.1", "known_error": "In our tests on 28 metals, its plasma frequencies missed the measured ones by 13% in the median and were mostly too high, most of all in the magnets Fe and FeSn, at 1.7 and 2.6 times the measured."}, "notes": ["BoltzTraP2 interpolated the bands from 585 irreducible k-points. The sums over the Fermi surface are at 300 K, without spin–orbit coupling. The plasma frequency is Drude's, unscreened. All electrons are taken to have one mean free path λ, which isn't calculated. Correlations that make electrons heavier are left out."], "values": {"plasma_frequency_eV": 2.47, "rms_fermi_velocity_1e5_m_per_s": 1.95, "resistivity_times_mean_free_path_1e-16_ohm_m2": 16.9, "lowest_plasma_frequency_eV": 2.15, "highest_plasma_frequency_eV": 2.86, "resistivity_times_mean_free_path_along_best_axis_1e-16_ohm_m2": 13.0, "resistivity_times_mean_free_path_along_worst_axis_1e-16_ohm_m2": 22.2}, "structure": {"cell": {"a": 3.855, "b": 6.984, "c": 5.616}, "sites": [["Ni", "2a", 0, 0.0733, 0], ["Ru", "2a", 0, 0.3177, 0.3887], ["Ru", "2b", 0.5, 0.1647, 0.6854], ["Ru", "2b", 0.5, 0.4301, 0.0549], ["P", "2a", 0, 0.3561, 0.7964], ["P", "2b", 0.5, 0.147, 0.2771]], "relaxed_in": "r²SCAN", "starting_structure": "a calculated one, made by putting other elements into a structure from the Materials Project or the Crystallography Open Database and relaxing it with the learned potential PET-OMat"}, "ground_state": {"method": "r²SCAN", "program": "dft", "energy_above_hull_meV_per_atom": 112, "magnetic_order": "none"}, "notes_on_the_results": {"notes": ["The plasma frequency is 2.86 eV along b, 2.36 along c and 2.15 along a, with a root mean square of 2.47. On their own k-mesh, these sums have 0.77 states per eV and atom at the Fermi level.", "The resistivity times λ is 13.0 × 10⁻¹⁶ Ω m² along b, 18.1 along c and 22.2 along a, with a harmonic mean of 16.9."]}, "run_times": {"this_property": ["r²SCAN single point with band energies, 5 runs (12 atoms, 280 k-points): from 11 s (bands at 96 k-points) to 29 s (bands at 320 k-points) on 16 vCPUs (AMD EPYC), summing to 1.9 min.", "BoltzTraP2, band interpolation and Boltzmann transport, 3 runs (12 atoms): from 3 s (8 bands, 96 irreducible k-points) to 5 s (10 bands, 585 irreducible k-points) on 4 vCPUs (AMD EPYC), summing to 12 s.", "Together these used 31 vCPU-minutes."]}}